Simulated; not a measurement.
{"material": "amorphous Be₀.₉Ge₀.₁O₁.₁ on 4H-SiC", "family": "amorphous insulators on GaN and silicon carbide", "design": {"channel": "4H-SiC", "host": "Be", "guest": "Ge", "share": 0.1, "nitrogen": 0}, "what": "one periodic stack of amorphous Be₀.₉Ge₀.₁O₁.₁ and 4H-SiC(0001), with two interfaces", "formula": "Be58C120Ge6H24O82Si120", "method": "Quenched from the melt with the learned potential PET-MAD, and partly relaxed in r²SCAN with the channel's inner planes held. The barriers use this stack's line-up, HSE06 edges for the channel, and dielectric-dependent PBE0 edges for the vibrating glass. The channel is two mirrored halves, whose backs are capped with hydrogen and face each other across a gap.", "check_against_measurements": {"summary": "Barriers for holes were compared with 18 photoemission values from three groups, mostly of simple oxides on GaN. A change of insulator within one group's values was 0.63 eV off, against 1.03 eV for predicting no change, but among the metal oxides alone it was hardly better than predicting no change. Barriers for electrons failed the same check (1.6 eV off, no better than no change), and oxynitrides, the interface's own dipole and the other properties are unchecked.", "properties": {"barrier for holes": {"bar": "missed, with an error in a change of 0.63 eV, where 0.5 was allowed and predicting no change gives 1.03", "least_change_taken_as_resolved": "0.65 eV"}}, "failed": {"barrier for electrons": "an error in a change of 1.63 eV, against a bar of 0.50 and 1.60 for predicting no change"}}, "known_limit": "Against 12 measured cases on GaN and SiC, ten of this method's conduction edges were within about 0.8 eV, as often high as low. MgO's was about 3 eV too low, and that of an oxide of Al and Ti 1.5 eV too high. So a change in the barrier for electrons between insulators was no better than predicting none.", "caveats": ["By our own rule, a cell is partly crystallised if its cations' strongest Bragg peak is over half a perfect crystal's. Glassy ones have 0.15 to 0.4 of it, and some lie between.", "The hybrid's gaps of these glasses can miss those of real films by about 2 eV either way. Silica's is 9.9 eV against a measured 8.9 (Afanas'ev and Stesmans, 2000), and MgO's barriers on GaN are 2.3 eV for holes and 0.1 for electrons, against a measured 1.2 and 2.8 (Supardan and colleagues, 2019)."], "quench_ps": 14.7, "partly_crystallised": false, "strongest_bragg_peak_of_the_cations": 0.147, "barriers_ev": {"electrons": 1.252, "holes": 3.007}, "r2scan_gap_at_one_k_point_ev": 2.838, "largest_force_left_ev_angstrom": 0.045, "structure_from_learned_potential": {"lattice_angstrom": [[9.228, 5.328, 0.0], [-9.228, 5.328, 0.0], [0.0, 0.0, 43.847]], "sites_fractional": [["Si", 0.0052, 0.5097, 0.6242], ["Si", 0.166, 0.8364, 0.625], ["Si", 0.9956, 0.0023, 0.6251], ["Si", 0.1653, 0.3442, 0.6265], ["Si", 0.3379, 0.6715, 0.6252], ["Si", 0.3385, 0.1738, 0.6255], ["Si", 0.5098, 0.5028, 0.6258], ["Si", 0.6683, 0.8363, 0.6243], ["Si", 0.5033, 0.9987, 0.6259], ["Si", 0.6693, 0.3344, 0.6249], ["Si", 0.8349, 0.6691, 0.6239], ["Si", 0.8352, 0.1772, 0.6261], ["C", 0.1725, 0.6734, 0.61], ["C", 0.3353, 0.0033, 0.6124], ["C", 0.1668, 0.1718, 0.6134], ["C", 0.3388, 0.5028, 0.6124], ["C", 0.5023, 0.8343, 0.6101], ["C", 0.5037, 0.3363, 0.61], ["C", 0.6696, 0.6704, 0.6104], ["C", 0.8324, 0.0064, 0.611], ["C", 0.6667, 0.1678, 0.6111], ["C", 0.8347, 0.5023, 0.6105], ["C", 0.0003, 0.8371, 0.6104], ["C", 0.0006, 0.3396, 0.6102], ["Si", 0.1678, 0.6679, 0.5674], ["Si", 0.3338, 0.0004, 0.5682], ["Si", 0.1665, 0.1678, 0.5685], ["Si", 0.3343, 0.5002, 0.5683], ["Si", 0.5001, 0.8333, 0.5674], ["Si", 0.5005, 0.3338, 0.5674], ["Si", 0.6668, 0.667, 0.5674], ["Si", 0.8329, 0.0014, 0.5677], ["Si", 0.6666, 0.1666, 0.5678], ["Si", 0.8333, 0.4999, 0.5675], ["Si", 0.9999, 0.8338, 0.5674], ["Si", 1.0, 0.3342, 0.5675], ["C", 0.1667, 0.5, 0.5533], ["C", 0.3333, 0.8333, 0.5533], ["C", 0.1667, 1.0, 0.5533], ["C", 0.3333, 0.3333, 0.5533], ["C", 0.5, 0.6667, 0.5533], ["C", 0.5, 0.1667, 0.5533], ["C", 0.6667, 0.5, 0.5533], ["C", 0.8333, 0.8333, 0.5533], ["C", 0.6667, 1.0, 0.5533], ["C", 0.8333, 0.3333, 0.5533], ["C", 0.0, 0.6667, 0.5533], ["C", 0.0, 0.1667, 0.5533], ["Si", 0.1667, 0.5, 0.5101], ["Si", 0.3333, 0.8333, 0.5101], ["Si", 0.1667, 1.0, 0.5101], ["Si", 0.3333, 0.3333, 0.5101], ["Si", 0.5, 0.6667, 0.5101], ["Si", 0.5, 0.1667, 0.5101], ["Si", 0.6667, 0.5, 0.5101], ["Si", 0.8333, 0.8333, 0.5101], ["Si", 0.6667, 1.0, 0.5101], ["Si", 0.8333, 0.3333, 0.5101], ["Si", 0.0, 0.6667, 0.5101], ["Si", 0.0, 0.1667, 0.5101], ["C", 0.1667, 0.6667, 0.4958], ["C", 0.3333, 0.0, 0.4958], ["C", 0.1667, 0.1667, 0.4958], ["C", 0.3333, 0.5, 0.4958], ["C", 0.5, 0.8333, 0.4958], ["C", 0.5, 0.3333, 0.4958], ["C", 0.6667, 0.6667, 0.4958], ["C", 0.8333, 0.0, 0.4958], ["C", 0.6667, 0.1667, 0.4958], ["C", 0.8333, 0.5, 0.4958], ["C", 0.0, 0.8333, 0.4958], ["C", 0.0, 0.3333, 0.4958], ["Si", 0.1667, 0.6667, 0.4527], ["Si", 0.3333, 0.0, 0.4527], ["Si", 0.1667, 0.1667, 0.4527], ["Si", 0.3333, 0.5, 0.4527], ["Si", 0.5, 0.8333, 0.4527], ["Si", 0.5, 0.3333, 0.4527], ["Si", 0.6667, 0.6667, 0.4527], ["Si", 0.8333, 0.0, 0.4527], ["Si", 0.6667, 0.1667, 0.4527], ["Si", 0.8333, 0.5, 0.4527], ["Si", 0.0, 0.8333, 0.4527], ["Si", 0.0, 0.3333, 0.4527], ["C", 1.0, 0.5, 0.4385], ["C", 0.1667, 0.8333, 0.4385], ["C", 0.0, 0.0, 0.4385], ["C", 0.1667, 0.3333, 0.4385], ["C", 0.3333, 0.6667, 0.4385], ["C", 0.3333, 0.1667, 0.4385], ["C", 0.5, 0.5, 0.4385], ["C", 0.6667, 0.8333, 0.4385], ["C", 0.5, 1.0, 0.4385], ["C", 0.6667, 0.3333, 0.4385], ["C", 0.8333, 0.6667, 0.4385], ["C", 0.8333, 0.1667, 0.4385], ["Si", 1.0, 0.5, 0.3953], ["Si", 0.1667, 0.8333, 0.3953], ["Si", 0.0, 0.0, 0.3953], ["Si", 0.1667, 0.3333, 0.3953], ["Si", 0.3333, 0.6667, 0.3953], ["Si", 0.3333, 0.1667, 0.3953], ["Si", 0.5, 0.5, 0.3953], ["Si", 0.6667, 0.8333, 0.3953], ["Si", 0.5, 1.0, 0.3953], ["Si", 0.6667, 0.3333, 0.3953], ["Si", 0.8333, 0.6667, 0.3953], ["Si", 0.8333, 0.1667, 0.3953], ["C", 0.1667, 0.6667, 0.3809], ["C", 0.3333, 0.0, 0.3809], ["C", 0.1667, 0.1667, 0.3809], ["C", 0.3333, 0.5, 0.3809], ["C", 0.5, 0.8333, 0.3809], ["C", 0.5, 0.3333, 0.3809], ["C", 0.6667, 0.6667, 0.3809], ["C", 0.8333, 0.0, 0.3809], ["C", 0.6667, 0.1667, 0.3809], ["C", 0.8333, 0.5, 0.3809], ["C", 0.0, 0.8333, 0.3809], ["C", 0.0, 0.3333, 0.3809], ["H", 0.1667, 0.6667, 0.3565], ["H", 0.3333, 0.0, 0.3565], ["H", 0.1667, 0.1667, 0.3565], ["H", 0.3333, 0.5, 0.3565], ["H", 0.5, 0.8333, 0.3565], ["H", 0.5, 0.3333, 0.3565], ["H", 0.6667, 0.6667, 0.3565], ["H", 0.8333, 0.0, 0.3565], ["H", 0.6667, 0.1667, 0.3565], ["H", 0.8333, 0.5, 0.3565], ["H", 0.0, 0.8333, 0.3565], ["H", 0.0, 0.3333, 0.3565], ["Si", 0.0036, 0.5032, 0.0002], ["Si", 0.1685, 0.838, 0.9998], ["Si", 0.9998, 0.0045, 0.9998], ["Si", 0.1655, 0.3326, 0.9988], ["Si", 0.335, 0.675, 0.9986], ["Si", 0.3263, 0.1656, 0.9998], ["Si", 0.4942, 0.5026, 0.999], ["Si", 0.6687, 0.8377, 0.9997], ["Si", 0.4962, 0.003, 0.0025], ["Si", 0.6614, 0.3322, 0.0023], ["Si", 0.8315, 0.6599, 0.9978], ["Si", 0.8264, 0.169, 0.9998], ["C", 0.1673, 0.6707, 0.0143], ["C", 0.3316, 0.0037, 0.0156], ["C", 0.1642, 0.167, 0.0151], ["C", 0.33, 0.504, 0.0133], ["C", 0.5025, 0.8375, 0.0145], ["C", 0.4942, 0.3351, 0.0137], ["C", 0.6666, 0.6673, 0.0124], ["C", 0.8331, 0.0042, 0.014], ["C", 0.6632, 0.1675, 0.0159], ["C", 0.8326, 0.4985, 0.0145], ["C", 0.996, 0.8325, 0.0123], ["C", 0.9978, 0.3332, 0.0133], ["Si", 0.1671, 0.6674, 0.0572], ["Si", 0.3328, 0.0008, 0.058], ["Si", 0.1663, 0.1666, 0.0575], ["Si", 0.3326, 0.5008, 0.0567], ["Si", 0.5005, 0.8338, 0.0575], ["Si", 0.4983, 0.3336, 0.0572], ["Si", 0.6669, 0.6667, 0.0566], ["Si", 0.8334, 0.001, 0.0573], ["Si", 0.6665, 0.1668, 0.0583], ["Si", 0.8336, 0.5003, 0.0575], ["Si", 0.9989, 0.8328, 0.0565], ["Si", 0.9997, 0.3331, 0.0569], ["C", 0.1667, 0.5, 0.0717], ["C", 0.3333, 0.8333, 0.0717], ["C", 0.1667, 1.0, 0.0717], ["C", 0.3333, 0.3333, 0.0717], ["C", 0.5, 0.6667, 0.0717], ["C", 0.5, 0.1667, 0.0717], ["C", 0.6667, 0.5, 0.0717], ["C", 0.8333, 0.8333, 0.0717], ["C", 0.6667, 1.0, 0.0717], ["C", 0.8333, 0.3333, 0.0717], ["C", 0.0, 0.6667, 0.0717], ["C", 0.0, 0.1667, 0.0717], ["Si", 0.1667, 0.5, 0.1148], ["Si", 0.3333, 0.8333, 0.1148], ["Si", 0.1667, 1.0, 0.1148], ["Si", 0.3333, 0.3333, 0.1148], ["Si", 0.5, 0.6667, 0.1148], ["Si", 0.5, 0.1667, 0.1148], ["Si", 0.6667, 0.5, 0.1148], ["Si", 0.8333, 0.8333, 0.1148], ["Si", 0.6667, 1.0, 0.1148], ["Si", 0.8333, 0.3333, 0.1148], ["Si", 0.0, 0.6667, 0.1148], ["Si", 0.0, 0.1667, 0.1148], ["C", 0.1667, 0.6667, 0.1292], ["C", 0.3333, 0.0, 0.1292], ["C", 0.1667, 0.1667, 0.1292], ["C", 0.3333, 0.5, 0.1292], ["C", 0.5, 0.8333, 0.1292], ["C", 0.5, 0.3333, 0.1292], ["C", 0.6667, 0.6667, 0.1292], ["C", 0.8333, 0.0, 0.1292], ["C", 0.6667, 0.1667, 0.1292], ["C", 0.8333, 0.5, 0.1292], ["C", 0.0, 0.8333, 0.1292], ["C", 0.0, 0.3333, 0.1292], ["Si", 0.1667, 0.6667, 0.1723], ["Si", 0.3333, 0.0, 0.1723], ["Si", 0.1667, 0.1667, 0.1723], ["Si", 0.3333, 0.5, 0.1723], ["Si", 0.5, 0.8333, 0.1723], ["Si", 0.5, 0.3333, 0.1723], ["Si", 0.6667, 0.6667, 0.1723], ["Si", 0.8333, 0.0, 0.1723], ["Si", 0.6667, 0.1667, 0.1723], ["Si", 0.8333, 0.5, 0.1723], ["Si", 0.0, 0.8333, 0.1723], ["Si", 0.0, 0.3333, 0.1723], ["C", 1.0, 0.5, 0.1865], ["C", 0.1667, 0.8333, 0.1865], ["C", 0.0, 0.0, 0.1865], ["C", 0.1667, 0.3333, 0.1865], ["C", 0.3333, 0.6667, 0.1865], ["C", 0.3333, 0.1667, 0.1865], ["C", 0.5, 0.5, 0.1865], ["C", 0.6667, 0.8333, 0.1865], ["C", 0.5, 1.0, 0.1865], ["C", 0.6667, 0.3333, 0.1865], ["C", 0.8333, 0.6667, 0.1865], ["C", 0.8333, 0.1667, 0.1865], ["Si", 1.0, 0.5, 0.2297], ["Si", 0.1667, 0.8333, 0.2297], ["Si", 0.0, 0.0, 0.2297], ["Si", 0.1667, 0.3333, 0.2297], ["Si", 0.3333, 0.6667, 0.2297], ["Si", 0.3333, 0.1667, 0.2297], ["Si", 0.5, 0.5, 0.2297], ["Si", 0.6667, 0.8333, 0.2297], ["Si", 0.5, 1.0, 0.2297], ["Si", 0.6667, 0.3333, 0.2297], ["Si", 0.8333, 0.6667, 0.2297], ["Si", 0.8333, 0.1667, 0.2297], ["C", 0.1667, 0.6667, 0.2441], ["C", 0.3333, 0.0, 0.2441], ["C", 0.1667, 0.1667, 0.2441], ["C", 0.3333, 0.5, 0.2441], ["C", 0.5, 0.8333, 0.2441], ["C", 0.5, 0.3333, 0.2441], ["C", 0.6667, 0.6667, 0.2441], ["C", 0.8333, 0.0, 0.2441], ["C", 0.6667, 0.1667, 0.2441], ["C", 0.8333, 0.5, 0.2441], ["C", 0.0, 0.8333, 0.2441], ["C", 0.0, 0.3333, 0.2441], ["H", 0.1667, 0.6667, 0.2685], ["H", 0.3333, 0.0, 0.2685], ["H", 0.1667, 0.1667, 0.2685], ["H", 0.3333, 0.5, 0.2685], ["H", 0.5, 0.8333, 0.2685], ["H", 0.5, 0.3333, 0.2685], ["H", 0.6667, 0.6667, 0.2685], ["H", 0.8333, 0.0, 0.2685], ["H", 0.6667, 0.1667, 0.2685], ["H", 0.8333, 0.5, 0.2685], ["H", 0.0, 0.8333, 0.2685], ["H", 0.0, 0.3333, 0.2685], ["Be", 0.6303, 0.8469, 0.9259], ["O", 0.0126, 0.9291, 0.8222], ["Ge", 0.3536, 0.7981, 0.7705], ["O", 0.0146, 0.1785, 0.7057], ["Be", 0.6838, 0.8039, 0.7917], ["Be", 0.5107, 0.0068, 0.6988], ["O", 0.3334, 0.9817, 0.9136], ["O", 0.3906, 0.1383, 0.7545], ["Be", 0.821, 0.0568, 0.7716], ["O", 0.8284, 0.6237, 0.9605], ["Be", 0.9895, 0.5263, 0.7206], ["O", 0.5146, 0.694, 0.7963], ["Be", 0.958, 0.8471, 0.8564], ["O", 0.6038, 0.6005, 0.858], ["O", 0.9449, 0.7977, 0.7583], ["O", 0.61, 0.4326, 0.9157], ["Be", 0.7556, 0.2635, 0.7374], ["O", 0.8811, 0.881, 0.7107], ["O", 0.1371, 0.5248, 0.7111], ["O", 0.9978, 0.0215, 0.9616], ["Be", 0.95, 0.4011, 0.9365], ["Be", 0.8731, 0.7152, 0.7242], ["Be", 0.99, 0.5542, 0.7936], ["Be", 0.1654, 0.1816, 0.9468], ["Be", 0.6834, 0.3157, 0.7895], ["Ge", 0.1781, 0.8388, 0.895], ["Ge", 0.1916, 0.0708, 0.8212], ["O", 0.0939, 0.9336, 0.8802], ["O", 0.2985, 0.1443, 0.962], ["O", 0.0167, 0.5131, 0.9629], ["O", 0.1456, 0.3741, 0.6628], ["O", 0.5269, 0.9424, 0.7659], ["O", 0.7302, 0.8841, 0.7576], ["O", 0.7696, 0.7326, 0.8053], ["O", 0.6646, 0.8267, 0.6625], ["Be", 0.1536, 0.5071, 0.7454], ["O", 0.2306, 0.1964, 0.7917], ["O", 0.0446, 0.5109, 0.8256], ["Be", 0.9534, 0.299, 0.8796], ["O", 0.3224, 0.628, 0.7553], ["Be", 0.7494, 0.2716, 0.6872], ["O", 0.844, 0.2081, 0.6635], ["O", 0.3434, 0.6755, 0.6631], ["O", 0.8997, 0.1312, 0.8627], ["O", 0.2322, 0.8437, 0.7539], ["Ge", 0.8867, 0.4984, 0.8428], ["Be", 0.7166, 0.4545, 0.9427], ["O", 0.7978, 0.9979, 0.9167], ["O", 0.658, 0.1681, 0.9143], ["Be", 0.2149, 0.351, 0.8947], ["Be", 0.5336, 0.2181, 0.733], ["Be", 0.7286, 0.6493, 0.8349], ["O", 0.3735, 0.4809, 0.8965], ["O", 0.7047, 0.5847, 0.7169], ["O", 0.8377, 0.665, 0.6618], ["O", 0.8068, 0.4558, 0.8057], ["O", 0.3572, 0.7096, 0.9626], ["Be", 0.8164, 0.8816, 0.6792], ["O", 0.5943, 0.1673, 0.8084], ["Be", 0.6937, 0.5841, 0.6821], ["Be", 0.89, 0.9124, 0.7469], ["O", 0.9499, 0.2883, 0.9148], ["Be", 0.9953, 0.6697, 0.6757], ["O", 0.6583, 0.3434, 0.7545], ["O", 0.0534, 0.7306, 0.8012], ["O", 0.7907, 0.1657, 0.9625], ["Be", 0.3943, 0.6745, 0.8223], ["O", 0.1466, 0.3566, 0.7588], ["Be", 0.6485, 0.0767, 0.7888], ["Be", 0.3363, 0.1546, 0.6976], ["Be", 0.9349, 0.7919, 0.7962], ["O", 0.8338, 0.3565, 0.869], ["O", 0.4849, 0.506, 0.9619], ["Be", 0.1647, 0.0993, 0.8852], ["O", 0.4988, 0.9993, 0.8627], ["O", 0.4505, 0.421, 0.7639], ["O", 0.3676, 0.1999, 0.6622], ["Be", 0.0643, 0.7371, 0.7622], ["Be", 0.0729, 0.2209, 0.8498], ["O", 0.4907, 0.0149, 0.9641], ["Be", 0.1267, 0.4235, 0.8295], ["Be", 0.5177, 0.0189, 0.8991], ["O", 0.429, 0.7066, 0.8565], ["O", 0.4842, 0.3074, 0.7102], ["O", 0.8284, 0.8568, 0.8708], ["O", 0.1901, 0.8598, 0.9635], ["Be", 0.201, 0.9257, 0.6904], ["O", 0.9853, 0.6727, 0.7106], ["O", 0.6638, 0.3289, 0.6627], ["O", 0.9631, 0.9885, 0.6617], ["Be", 0.5199, 0.336, 0.6751], ["Be", 0.026, 0.0386, 0.6972], ["Be", 0.8674, 0.117, 0.8268], ["O", 0.3565, 0.9972, 0.7044], ["O", 0.1214, 0.3697, 0.8671], ["Be", 0.8468, 0.9624, 0.9478], ["Be", 0.3605, 0.2486, 0.7691], ["Be", 0.0459, 0.2201, 0.7383], ["O", 0.8632, 0.3672, 0.7124], ["O", 0.6925, 0.8585, 0.9622], ["Be", 0.8087, 0.1509, 0.9257], ["O", 0.2848, 0.4966, 0.8144], ["Ge", 0.5148, 0.5187, 0.923], ["Be", 0.6076, 0.8987, 0.7404], ["Be", 0.1792, 0.5409, 0.678], ["O", 0.0278, 0.243, 0.8162], ["O", 0.1672, 0.313, 0.9626], ["O", 0.6246, 0.1601, 0.7124], ["O", 0.1932, 0.1748, 0.8531], ["Be", 0.9968, 0.2716, 0.682], ["O", 0.8716, 0.652, 0.8523], ["Be", 0.205, 0.8072, 0.824], ["O", 0.7481, 0.011, 0.8062], ["O", 0.0257, 0.5436, 0.6608], ["O", 0.1739, 0.2001, 0.9103], ["Be", 0.5063, 0.819, 0.6768], ["O", 0.5133, 0.9726, 0.6621], ["O", 0.3066, 1.0, 0.8231], ["O", 0.1698, 0.0429, 0.7044], ["O", 0.6255, 0.7052, 0.9125], ["O", 0.5464, 0.4956, 0.6628], ["O", 0.7738, 0.1737, 0.7641], ["O", 0.0527, 0.6917, 0.9136], ["O", 0.9798, 0.0902, 0.7623], ["Be", 0.3002, 0.0043, 0.9484], ["Be", 0.3059, 0.9954, 0.7384], ["O", 0.0355, 0.56, 0.7595], ["Be", 0.8416, 0.995, 0.883], ["O", 0.3214, 0.7696, 0.8097], ["Be", 0.6345, 0.1673, 0.9511], ["Be", 0.4247, 0.8533, 0.9459], ["Be", 0.5999, 0.4425, 0.735], ["Be", 0.46, 0.5921, 0.8684], ["Be", 0.957, 0.6089, 0.9404], ["Be", 0.6992, 0.7174, 0.8815], ["Be", 0.0955, 0.2275, 0.7844], ["Be", 0.7491, 0.3312, 0.9006], ["O", 0.5322, 0.8713, 0.7101], ["Ge", 0.3795, 0.5249, 0.7791], ["O", 0.14, 0.8255, 0.6624], ["O", 0.8408, 0.447, 0.9246], ["O", 0.2283, 0.7837, 0.8614], ["O", 0.5094, 0.8803, 0.9161], ["Be", 0.4806, 0.0686, 0.8326], ["O", 0.6491, 0.3138, 0.9651], ["Be", 0.3976, 0.8291, 0.8624]]}, "structure_after_r2scan": {"lattice_angstrom": [[9.228, 5.328, 0.0], [-9.228, 5.328, 0.0], [0.0, 0.0, 43.847]], "sites_fractional": [["Si", 0.005, 0.5066, 0.6241], ["Si", 0.1655, 0.8337, 0.6249], ["Si", 0.9956, 0.9997, 0.6251], ["Si", 0.1653, 0.3406, 0.6262], ["Si", 0.3373, 0.6684, 0.6253], ["Si", 0.3381, 0.1705, 0.6253], ["Si", 0.5088, 0.4998, 0.6258], ["Si", 0.6685, 0.8333, 0.6242], ["Si", 0.5033, 0.9955, 0.626], ["Si", 0.6691, 0.3319, 0.6249], ["Si", 0.8345, 0.6664, 0.6239], ["Si", 0.8352, 0.1743, 0.626], ["C", 0.1721, 0.6711, 0.6101], ["C", 0.3354, 0.0006, 0.6125], ["C", 0.1668, 0.1692, 0.6133], ["C", 0.3384, 0.5004, 0.6123], ["C", 0.5021, 0.8316, 0.6101], ["C", 0.5033, 0.3339, 0.6101], ["C", 0.6692, 0.6677, 0.6105], ["C", 0.8325, 0.004, 0.611], ["C", 0.6664, 0.1654, 0.6112], ["C", 0.8345, 0.5, 0.6106], ["C", 0.0001, 0.8349, 0.6104], ["C", 0.0007, 0.3371, 0.6101], ["Si", 0.168, 0.6676, 0.5675], ["Si", 0.3338, 0.9998, 0.5683], ["Si", 0.1665, 0.1673, 0.5685], ["Si", 0.3344, 0.4998, 0.5683], ["Si", 0.5001, 0.8328, 0.5674], ["Si", 0.5006, 0.3335, 0.5675], ["Si", 0.6668, 0.6665, 0.5674], ["Si", 0.8328, 0.001, 0.5678], ["Si", 0.6666, 0.1662, 0.5679], ["Si", 0.8333, 0.4996, 0.5675], ["Si", 0.9998, 0.8335, 0.5675], ["Si", 0.9998, 0.3338, 0.5675], ["C", 0.1667, 0.5, 0.5533], ["C", 0.3333, 0.8333, 0.5533], ["C", 0.1667, 1.0, 0.5533], ["C", 0.3333, 0.3333, 0.5533], ["C", 0.5, 0.6667, 0.5533], ["C", 0.5, 0.1667, 0.5533], ["C", 0.6667, 0.5, 0.5533], ["C", 0.8333, 0.8333, 0.5533], ["C", 0.6667, 1.0, 0.5533], ["C", 0.8333, 0.3333, 0.5533], ["C", 0.0, 0.6667, 0.5533], ["C", 0.0, 0.1667, 0.5533], ["Si", 0.1667, 0.5, 0.5101], ["Si", 0.3333, 0.8333, 0.5101], ["Si", 0.1667, 1.0, 0.5101], ["Si", 0.3333, 0.3333, 0.5101], ["Si", 0.5, 0.6667, 0.5101], ["Si", 0.5, 0.1667, 0.5101], ["Si", 0.6667, 0.5, 0.5101], ["Si", 0.8333, 0.8333, 0.5101], ["Si", 0.6667, 1.0, 0.5101], ["Si", 0.8333, 0.3333, 0.5101], ["Si", 0.0, 0.6667, 0.5101], ["Si", 0.0, 0.1667, 0.5101], ["C", 0.1667, 0.6667, 0.4958], ["C", 0.3333, 0.0, 0.4958], ["C", 0.1667, 0.1667, 0.4958], ["C", 0.3333, 0.5, 0.4958], ["C", 0.5, 0.8333, 0.4958], ["C", 0.5, 0.3333, 0.4958], ["C", 0.6667, 0.6667, 0.4958], ["C", 0.8333, 0.0, 0.4958], ["C", 0.6667, 0.1667, 0.4958], ["C", 0.8333, 0.5, 0.4958], ["C", 0.0, 0.8333, 0.4958], ["C", 0.0, 0.3333, 0.4958], ["Si", 0.1667, 0.6667, 0.4527], ["Si", 0.3333, 0.0, 0.4527], ["Si", 0.1667, 0.1667, 0.4527], ["Si", 0.3333, 0.5, 0.4527], ["Si", 0.5, 0.8333, 0.4527], ["Si", 0.5, 0.3333, 0.4527], ["Si", 0.6667, 0.6667, 0.4527], ["Si", 0.8333, 0.0, 0.4527], ["Si", 0.6667, 0.1667, 0.4527], ["Si", 0.8333, 0.5, 0.4527], ["Si", 0.0, 0.8333, 0.4527], ["Si", 0.0, 0.3333, 0.4527], ["C", 1.0, 0.5, 0.4385], ["C", 0.1667, 0.8333, 0.4385], ["C", 0.0, 0.0, 0.4385], ["C", 0.1667, 0.3333, 0.4385], ["C", 0.3333, 0.6667, 0.4385], ["C", 0.3333, 0.1667, 0.4385], ["C", 0.5, 0.5, 0.4385], ["C", 0.6667, 0.8333, 0.4385], ["C", 0.5, 1.0, 0.4385], ["C", 0.6667, 0.3333, 0.4385], ["C", 0.8333, 0.6667, 0.4385], ["C", 0.8333, 0.1667, 0.4385], ["Si", 1.0, 0.5, 0.3953], ["Si", 0.1667, 0.8333, 0.3953], ["Si", 0.0, 0.0, 0.3953], ["Si", 0.1667, 0.3333, 0.3953], ["Si", 0.3333, 0.6667, 0.3953], ["Si", 0.3333, 0.1667, 0.3953], ["Si", 0.5, 0.5, 0.3953], ["Si", 0.6667, 0.8333, 0.3953], ["Si", 0.5, 1.0, 0.3953], ["Si", 0.6667, 0.3333, 0.3953], ["Si", 0.8333, 0.6667, 0.3953], ["Si", 0.8333, 0.1667, 0.3953], ["C", 0.1667, 0.6667, 0.3809], ["C", 0.3333, 0.0, 0.3809], ["C", 0.1667, 0.1667, 0.3809], ["C", 0.3333, 0.5, 0.3809], ["C", 0.5, 0.8333, 0.3809], ["C", 0.5, 0.3333, 0.3809], ["C", 0.6667, 0.6667, 0.3809], ["C", 0.8333, 0.0, 0.3809], ["C", 0.6667, 0.1667, 0.3809], ["C", 0.8333, 0.5, 0.3809], ["C", 0.0, 0.8333, 0.3809], ["C", 0.0, 0.3333, 0.3809], ["H", 0.1667, 0.6667, 0.3565], ["H", 0.3333, 0.0, 0.3565], ["H", 0.1667, 0.1667, 0.3565], ["H", 0.3333, 0.5, 0.3565], ["H", 0.5, 0.8333, 0.3565], ["H", 0.5, 0.3333, 0.3565], ["H", 0.6667, 0.6667, 0.3565], ["H", 0.8333, 0.0, 0.3565], ["H", 0.6667, 0.1667, 0.3565], ["H", 0.8333, 0.5, 0.3565], ["H", 0.0, 0.8333, 0.3565], ["H", 0.0, 0.3333, 0.3565], ["Si", 0.003, 0.4995, 0.0002], ["Si", 0.1673, 0.8346, 0.9998], ["Si", 0.9992, 0.0008, 0.0], ["Si", 0.1656, 0.3295, 0.9987], ["Si", 0.3344, 0.6714, 0.9987], ["Si", 0.3261, 0.1622, 0.9997], ["Si", 0.4942, 0.4999, 0.9993], ["Si", 0.6677, 0.8333, 0.9998], ["Si", 0.4963, 0.999, 0.0024], ["Si", 0.6617, 0.3285, 0.0019], ["Si", 0.8312, 0.6561, 0.9976], ["Si", 0.8266, 0.165, 1.0], ["C", 0.1665, 0.6676, 0.0142], ["C", 0.3316, 0.0003, 0.0154], ["C", 0.1641, 0.1643, 0.015], ["C", 0.3296, 0.5008, 0.0133], ["C", 0.5022, 0.8342, 0.0145], ["C", 0.4948, 0.3323, 0.0134], ["C", 0.6666, 0.6641, 0.0124], ["C", 0.8324, 0.0005, 0.014], ["C", 0.6631, 0.1643, 0.0158], ["C", 0.8323, 0.4953, 0.0144], ["C", 0.9954, 0.8296, 0.0124], ["C", 0.998, 0.3302, 0.0131], ["Si", 0.1669, 0.6669, 0.0571], ["Si", 0.3328, 0.0002, 0.0578], ["Si", 0.1662, 0.1661, 0.0575], ["Si", 0.3323, 0.5002, 0.0567], ["Si", 0.5005, 0.8332, 0.0574], ["Si", 0.4983, 0.3329, 0.0571], ["Si", 0.667, 0.6662, 0.0566], ["Si", 0.8333, 0.0004, 0.0573], ["Si", 0.6663, 0.1661, 0.0582], ["Si", 0.8334, 0.4995, 0.0573], ["Si", 0.9987, 0.8321, 0.0565], ["Si", 0.9997, 0.3325, 0.0568], ["C", 0.1667, 0.5, 0.0717], ["C", 0.3333, 0.8333, 0.0717], ["C", 0.1667, 1.0, 0.0717], ["C", 0.3333, 0.3333, 0.0717], ["C", 0.5, 0.6667, 0.0717], ["C", 0.5, 0.1667, 0.0717], ["C", 0.6667, 0.5, 0.0717], ["C", 0.8333, 0.8333, 0.0717], ["C", 0.6667, 1.0, 0.0717], ["C", 0.8333, 0.3333, 0.0717], ["C", 0.0, 0.6667, 0.0717], ["C", 0.0, 0.1667, 0.0717], ["Si", 0.1667, 0.5, 0.1148], ["Si", 0.3333, 0.8333, 0.1148], ["Si", 0.1667, 1.0, 0.1148], ["Si", 0.3333, 0.3333, 0.1148], ["Si", 0.5, 0.6667, 0.1148], ["Si", 0.5, 0.1667, 0.1148], ["Si", 0.6667, 0.5, 0.1148], ["Si", 0.8333, 0.8333, 0.1148], ["Si", 0.6667, 1.0, 0.1148], ["Si", 0.8333, 0.3333, 0.1148], ["Si", 0.0, 0.6667, 0.1148], ["Si", 0.0, 0.1667, 0.1148], ["C", 0.1667, 0.6667, 0.1292], ["C", 0.3333, 0.0, 0.1292], ["C", 0.1667, 0.1667, 0.1292], ["C", 0.3333, 0.5, 0.1292], ["C", 0.5, 0.8333, 0.1292], ["C", 0.5, 0.3333, 0.1292], ["C", 0.6667, 0.6667, 0.1292], ["C", 0.8333, 0.0, 0.1292], ["C", 0.6667, 0.1667, 0.1292], ["C", 0.8333, 0.5, 0.1292], ["C", 0.0, 0.8333, 0.1292], ["C", 0.0, 0.3333, 0.1292], ["Si", 0.1667, 0.6667, 0.1723], ["Si", 0.3333, 0.0, 0.1723], ["Si", 0.1667, 0.1667, 0.1723], ["Si", 0.3333, 0.5, 0.1723], ["Si", 0.5, 0.8333, 0.1723], ["Si", 0.5, 0.3333, 0.1723], ["Si", 0.6667, 0.6667, 0.1723], ["Si", 0.8333, 0.0, 0.1723], ["Si", 0.6667, 0.1667, 0.1723], ["Si", 0.8333, 0.5, 0.1723], ["Si", 0.0, 0.8333, 0.1723], ["Si", 0.0, 0.3333, 0.1723], ["C", 1.0, 0.5, 0.1865], ["C", 0.1667, 0.8333, 0.1865], ["C", 0.0, 0.0, 0.1865], ["C", 0.1667, 0.3333, 0.1865], ["C", 0.3333, 0.6667, 0.1865], ["C", 0.3333, 0.1667, 0.1865], ["C", 0.5, 0.5, 0.1865], ["C", 0.6667, 0.8333, 0.1865], ["C", 0.5, 1.0, 0.1865], ["C", 0.6667, 0.3333, 0.1865], ["C", 0.8333, 0.6667, 0.1865], ["C", 0.8333, 0.1667, 0.1865], ["Si", 1.0, 0.5, 0.2297], ["Si", 0.1667, 0.8333, 0.2297], ["Si", 0.0, 0.0, 0.2297], ["Si", 0.1667, 0.3333, 0.2297], ["Si", 0.3333, 0.6667, 0.2297], ["Si", 0.3333, 0.1667, 0.2297], ["Si", 0.5, 0.5, 0.2297], ["Si", 0.6667, 0.8333, 0.2297], ["Si", 0.5, 1.0, 0.2297], ["Si", 0.6667, 0.3333, 0.2297], ["Si", 0.8333, 0.6667, 0.2297], ["Si", 0.8333, 0.1667, 0.2297], ["C", 0.1667, 0.6667, 0.2441], ["C", 0.3333, 0.0, 0.2441], ["C", 0.1667, 0.1667, 0.2441], ["C", 0.3333, 0.5, 0.2441], ["C", 0.5, 0.8333, 0.2441], ["C", 0.5, 0.3333, 0.2441], ["C", 0.6667, 0.6667, 0.2441], ["C", 0.8333, 0.0, 0.2441], ["C", 0.6667, 0.1667, 0.2441], ["C", 0.8333, 0.5, 0.2441], ["C", 0.0, 0.8333, 0.2441], ["C", 0.0, 0.3333, 0.2441], ["H", 0.1667, 0.6667, 0.2685], ["H", 0.3333, 0.0, 0.2685], ["H", 0.1667, 0.1667, 0.2685], ["H", 0.3333, 0.5, 0.2685], ["H", 0.5, 0.8333, 0.2685], ["H", 0.5, 0.3333, 0.2685], ["H", 0.6667, 0.6667, 0.2685], ["H", 0.8333, 0.0, 0.2685], ["H", 0.6667, 0.1667, 0.2685], ["H", 0.8333, 0.5, 0.2685], ["H", 0.0, 0.8333, 0.2685], ["H", 0.0, 0.3333, 0.2685], ["Be", 0.63, 0.838, 0.9257], ["O", 0.0098, 0.9122, 0.822], ["Ge", 0.355, 0.7837, 0.7709], ["O", 0.0146, 0.1733, 0.7061], ["Be", 0.6748, 0.7592, 0.7879], ["Be", 0.51, 0.9973, 0.6986], ["O", 0.3273, 0.976, 0.9133], ["O", 0.3914, 0.1247, 0.7541], ["Be", 0.8203, 0.0456, 0.7728], ["O", 0.8295, 0.6184, 0.9602], ["Be", 0.9867, 0.5154, 0.7198], ["O", 0.51, 0.6693, 0.7947], ["Be", 0.9554, 0.8324, 0.8564], ["O", 0.6017, 0.5829, 0.8577], ["O", 0.9468, 0.787, 0.7583], ["O", 0.6065, 0.4246, 0.9162], ["Be", 0.7534, 0.2511, 0.7366], ["O", 0.8816, 0.875, 0.7109], ["O", 0.1331, 0.5103, 0.7108], ["O", 0.997, 0.0166, 0.9618], ["Be", 0.9541, 0.3985, 0.9358], ["Be", 0.8729, 0.7047, 0.7242], ["Be", 0.9893, 0.5393, 0.7934], ["Be", 0.1651, 0.176, 0.9471], ["Be", 0.6795, 0.3057, 0.7892], ["Ge", 0.1777, 0.8267, 0.895], ["Ge", 0.1897, 0.053, 0.8212], ["O", 0.089, 0.9179, 0.8802], ["O", 0.2969, 0.1392, 0.9619], ["O", 0.0149, 0.5073, 0.9628], ["O", 0.1454, 0.3677, 0.6627], ["O", 0.5274, 0.9286, 0.7664], ["O", 0.73, 0.8677, 0.7586], ["O", 0.767, 0.7057, 0.8044], ["O", 0.6652, 0.8214, 0.6625], ["Be", 0.1515, 0.4986, 0.745], ["O", 0.2295, 0.1788, 0.7917], ["O", 0.0457, 0.4966, 0.8253], ["Be", 0.957, 0.285, 0.8797], ["O", 0.3186, 0.6141, 0.7549], ["Be", 0.7472, 0.2652, 0.6866], ["O", 0.8444, 0.2041, 0.6634], ["O", 0.3433, 0.67, 0.6632], ["O", 0.905, 0.1193, 0.8632], ["O", 0.2334, 0.8301, 0.7545], ["Ge", 0.8885, 0.4839, 0.8426], ["Be", 0.7161, 0.4453, 0.9421], ["O", 0.799, 0.9881, 0.9165], ["O", 0.6606, 0.1577, 0.914], ["Be", 0.2154, 0.3403, 0.8955], ["Be", 0.5323, 0.2091, 0.7325], ["Be", 0.7261, 0.6273, 0.8347], ["O", 0.3723, 0.4711, 0.8969], ["O", 0.7032, 0.5773, 0.7172], ["O", 0.8366, 0.6612, 0.662], ["O", 0.8077, 0.4405, 0.8056], ["O", 0.3557, 0.7048, 0.9626], ["Be", 0.817, 0.8768, 0.6793], ["O", 0.5907, 0.1575, 0.8076], ["Be", 0.6919, 0.5791, 0.6821], ["Be", 0.8917, 0.9027, 0.7471], ["O", 0.9513, 0.2809, 0.915], ["Be", 0.9948, 0.6636, 0.6754], ["O", 0.6559, 0.3334, 0.7543], ["O", 0.0534, 0.7155, 0.8011], ["O", 0.7911, 0.157, 0.9625], ["Be", 0.3965, 0.6577, 0.8217], ["O", 0.1514, 0.3471, 0.7598], ["Be", 0.6508, 0.0693, 0.7888], ["Be", 0.3344, 0.1481, 0.6973], ["Be", 0.935, 0.7751, 0.7963], ["O", 0.8367, 0.3407, 0.8685], ["O", 0.4846, 0.5055, 0.9623], ["Be", 0.1681, 0.0852, 0.8857], ["O", 0.4997, 0.9872, 0.8621], ["O", 0.4454, 0.4034, 0.7635], ["O", 0.367, 0.1944, 0.6622], ["Be", 0.0659, 0.7245, 0.7624], ["Be", 0.0786, 0.2081, 0.8503], ["O", 0.494, 0.0082, 0.9639], ["Be", 0.1291, 0.4109, 0.8299], ["Be", 0.5258, 0.0106, 0.8981], ["O", 0.4321, 0.6943, 0.8559], ["O", 0.4823, 0.2992, 0.71], ["O", 0.8243, 0.8419, 0.87], ["O", 0.1853, 0.8545, 0.9633], ["Be", 0.2, 0.9191, 0.6905], ["O", 0.985, 0.6633, 0.7104], ["O", 0.6628, 0.3251, 0.6628], ["O", 0.9629, 0.9854, 0.6618], ["Be", 0.5183, 0.3305, 0.6749], ["Be", 0.0264, 0.034, 0.697], ["Be", 0.872, 0.1123, 0.8275], ["O", 0.3536, 0.9833, 0.7045], ["O", 0.1245, 0.3572, 0.8673], ["Be", 0.8458, 0.9535, 0.9481], ["Be", 0.3594, 0.2328, 0.769], ["Be", 0.0458, 0.2105, 0.7389], ["O", 0.8589, 0.3592, 0.7121], ["O", 0.6914, 0.8505, 0.962], ["Be", 0.8121, 0.1418, 0.9262], ["O", 0.2849, 0.4808, 0.8148], ["Ge", 0.5132, 0.5114, 0.9237], ["Be", 0.6093, 0.8884, 0.7409], ["Be", 0.1799, 0.5334, 0.6778], ["O", 0.0334, 0.2314, 0.8167], ["O", 0.1674, 0.3088, 0.9624], ["O", 0.6214, 0.1519, 0.7117], ["O", 0.1957, 0.1585, 0.8533], ["Be", 0.9973, 0.2664, 0.6819], ["O", 0.87, 0.635, 0.8524], ["Be", 0.205, 0.7903, 0.8241], ["O", 0.7528, 0.0179, 0.8068], ["O", 0.025, 0.5382, 0.6608], ["O", 0.1735, 0.1883, 0.9103], ["Be", 0.5084, 0.8124, 0.6768], ["O", 0.5141, 0.9665, 0.6621], ["O", 0.305, 0.9826, 0.8228], ["O", 0.1697, 0.0374, 0.7039], ["O", 0.6234, 0.6962, 0.9118], ["O", 0.5446, 0.4909, 0.663], ["O", 0.7715, 0.1582, 0.762], ["O", 0.0573, 0.677, 0.9136], ["O", 0.9795, 0.0796, 0.7626], ["Be", 0.2908, 0.9975, 0.9476], ["Be", 0.3107, 0.9802, 0.7388], ["O", 0.0341, 0.5475, 0.7592], ["Be", 0.8422, 0.9811, 0.8829], ["O", 0.3213, 0.7524, 0.8098], ["Be", 0.636, 0.159, 0.9512], ["Be", 0.4275, 0.8487, 0.9462], ["Be", 0.5972, 0.433, 0.7349], ["Be", 0.4589, 0.5776, 0.8684], ["Be", 0.958, 0.6035, 0.9407], ["Be", 0.6961, 0.7026, 0.881], ["Be", 0.0965, 0.2116, 0.7852], ["Be", 0.7567, 0.3178, 0.9003], ["O", 0.5361, 0.8642, 0.7103], ["Ge", 0.3648, 0.5001, 0.778], ["O", 0.1383, 0.8202, 0.6623], ["O", 0.84, 0.4382, 0.9237], ["O", 0.2292, 0.7704, 0.8616], ["O", 0.5087, 0.8716, 0.9158], ["Be", 0.4796, 0.0554, 0.8319], ["O", 0.6512, 0.3071, 0.9647], ["Be", 0.3982, 0.8154, 0.8621]]}, "definitions": "The barrier for holes is the channel's valence edge less the insulator's, and that for electrons is the insulator's conduction edge less the channel's. By our own rule, the glass's valence edge passes over one filled level for every 20 anions, which in oxides usually puts it 0.2 to 0.7 eV under the highest, and with nitrogen can put it further. Its conduction edge passes over up to as many empty levels that are spread over fewer than ten atoms.", "run_times": ["r²SCAN and HSE06 on the channel's crystal (8 atoms): 8 s on 16 vCPUs (Intel Xeon).", "melt, quench and vibrations of the glass with PET-MAD, 6 runs (145 atoms): 3,187 to 4,800 s each on 4 vCPUs (AMD EPYC).", "r²SCAN relaxation of the glass in the DFT code, 6 runs (145 atoms): 124 to 585 s each on 16 vCPUs (AMD EPYC, Intel Xeon).", "levels of the glass in the DFT code, once with HSE06 and twice with dielectric-dependent PBE0, 6 runs (145 atoms): 192 to 377 s each on 16 vCPUs (AMD EPYC, Intel Xeon).", "melt and quench of the insulator on the channel with PET-MAD, 10 runs (314 atoms): 1,521 to 2,587 s each on 16 vCPUs (AMD EPYC).", "r²SCAN relaxation of the stack in the DFT code, 10 runs (410 atoms): 165 to 643 s each on 16 vCPUs (AMD EPYC, Intel Xeon)."]}